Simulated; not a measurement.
{"formula": "CaPdGe2", "space_group": "Cmcm", "property": "relaxed structure and formation energy", "method": {"name": "r²SCAN", "program": "dft", "known_error": "On alloys and other crystals with few anions or none in our tests, it missed measured formation enthalpies by 0.05 eV per atom and volumes by 1.5% on average. Its competing phases and elements may have used any of our builds. Put on one zero, their energies agreed within 0.13 meV per atom in nine of ten, but about one magnetic run in fifty ended in another state."}, "notes": ["A learned potential took the relaxation's first steps, and DFT finished it. No distortion of lower symmetry was looked for, except any that an order of spins or orbitals brings, so the crystal may be unstable against one.", "The hull is built from a list of measured and predicted phases of these elements, in the same method. Most of those were relaxed by a learned potential and then loosely by DFT, which in a few left the potential's cell as it was.", "In our tests the cohesive energies of 22 transition metals missed by 0.4 eV per atom on average, and a compound carries its elements' errors in proportion.", "The states at the Fermi level are averaged over about 0.1 eV.", "A label such as Ge1 counts that element's sites, in the structure's order.", "The formation energy is relative to fcc Ca, fcc Pd (ferromagnetic in r²SCAN, unlike the real metal; the moments lower that metal by about 10 meV per Pd atom) and diamond Ge."], "structure": {"cell": {"a": 4.306, "b": 18.551, "c": 4.04}, "sites": [["Ca", "4c", 0, 0.105, 0.25], ["Pd", "4c", 0, 0.329, 0.25], ["Ge", "4c", 0, 0.4616, 0.25], ["Ge", "4c", 0, 0.7526, 0.25]], "relaxed_in": "r²SCAN", "before_relaxation": {"source": "a calculated one from the Alexandria database", "space_group": "Cmcm", "cell": {"a": 4.313, "b": 18.876, "c": 4.064}, "sites": [["Ca", "4c", 0, 0.1053, 0.25], ["Pd", "4c", 0, 0.3301, 0.25], ["Ge", "4c", 0, 0.4616, 0.25], ["Ge", "4c", 0, 0.7522, 0.25]]}}, "values": {"formation_energy_eV_per_atom": -0.643, "energy_above_hull_meV_per_atom": 34, "cohesive_energy_eV_per_atom": 4.13, "band_gap_eV": 0.0, "states_at_fermi_level_per_eV_per_atom": 0.36, "unenhanced_sommerfeld_coefficient_mJ_per_K2_per_mol_of_atoms": 0.84, "density_g_per_cm3": 6.01, "volume_Å3_per_atom": 20.17, "magnetic_order": "none", "dimensions_of_bonding": 3, "is_polar": false, "nearest_neighbours_Å": {"Pd–Ge": 2.46, "Ca–Pd": 3.2}, "neighbours": {"Ca": "4 Pd at 3.20 Å and 10 Ge at 3.20 to 3.48 Å", "Pd": "5 Ge (1 at 2.46, 2 at 2.52 and 2 at 2.58 Å) and 4 Ca at 3.20 Å", "Ge1": "1 Pd at 2.46 Å, 2 Ge at 2.47 Å and 6 Ca (4 at 3.20 and 2 at 3.42 Å)", "Ge2": "4 Pd (2 at 2.52 and 2 at 2.58 Å), 4 Ge at 2.95 Å and 4 Ca (2 at 3.33 and 2 at 3.48 Å) [distorted cuboctahedron]"}, "lowest_mixture_of_other_formulas": [{"formula": "Ca2PdGe3", "space_group": "P6/mmm", "share_of_atoms": 0.5, "formation_energy_eV_per_atom": -0.746}, {"formula": "CaPd2Ge2", "space_group": "I4/mmm", "share_of_atoms": 0.417, "formation_energy_eV_per_atom": -0.729, "structure_is_from": "the Materials Project"}, {"formula": "Ge", "share_of_atoms": 0.083}], "energy_above_that_mixture_meV_per_atom": 34}, "notes_on_the_results": {"notes": ["Another structure of this formula, one built by analogy with a form of CaPtGe₂, in space group Immm, lies 6 meV per atom below the crystal. That structure has a formation energy of −0.648 eV per atom and 19.8 Å³ per atom, and is listed with 16 atoms in its primitive cell. On its own mesh of k-points, that structure's gap is zero in r²SCAN.", "The relaxed crystal is itself among the listed phases, one built by analogy with a form of CaNiGe₂.", "No lower state came from starting with parallel or opposed spins."]}, "run_times": {"relaxation_and_ground_state": ["The learned potential PET-MAD, first guess at the structure, which DFT may not use (8 atoms): 14 s on 4 vCPUs (AMD EPYC).", "r²SCAN single point, 9 runs (8 atoms): from 10 s (200 k-points, light settings) to 27 s (192 k-points, spin-polarised, light settings) on 4 vCPUs (Intel Xeon), summing to 2.7 min.", "r²SCAN single point, 4 runs (16 atoms, spin-polarised, light settings): from 13 s (96 k-points) to 19 s (100 k-points) on 16 vCPUs (Intel Xeon), summing to 66 s.", "r²SCAN relaxation (8 atoms, 270 k-points, 7 steps): 15 s on 16 vCPUs (Intel Xeon).", "r²SCAN single point with band energies (8 atoms, 270 k-points, bands at 238 k-points): 8 s on 16 vCPUs (Intel Xeon).", "Together these used 35 vCPU-minutes."]}}